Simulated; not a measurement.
{"formula": "NiIr4In5", "space_group": "P4/mmm", "property": "electric field gradients and quadrupole couplings", "method": {"name": "r²SCAN", "program": "our DFT code", "known_error": "These runs use's own PAW data, which differ from the ground state's."}, "notes": ["The gradients are for atoms at rest. Vzz is the tensor's principal value of largest size. A coupling is the size of eQVzz/h, for the isotope's tabulated quadrupole moment Q (Stone, IAEA, INDC(NDS)-0833, 2021). A site's number counts its element's sites in the structure's order.", "Spin–orbit coupling is left out, which can move the gradients at and beside Ir and In. In our tests it moved some heavy elements' by next to nothing, and Bi's in Bi₂Se₃ by over half."], "caution": "Some of these results are doubtful; see the notes after them.", "structure": {"cell": {"a": 3.078, "c": 17.364}, "sites": [["Ni", "1a", 0, 0, 0], ["Ir", "2g", 0, 0, 0.1934], ["Ir", "2g", 0, 0, 0.3979], ["In", "1d", 0.5, 0.5, 0.5], ["In", "2h", 0.5, 0.5, 0.0933], ["In", "2h", 0.5, 0.5, 0.2964]], "relaxed_in": "r²SCAN", "starting_structure": "a guess, made by putting other elements into a known structure and scaling its cell"}, "values": {"sites": {"Ni": {"Vzz_1e21_V_per_m2": -1.51, "asymmetry": 0.0, "isotope": "61Ni", "quadrupole_coupling_size_MHz": 5.92, "highest_NQR_line_MHz": 2.96}, "Ir1": {"Vzz_1e21_V_per_m2": 10.1, "asymmetry": 0.0, "Vzz_axis": "along c", "isotope": "191Ir", "quadrupole_coupling_size_MHz": 200, "highest_NQR_line_MHz": 99.9}, "Ir2": {"Vzz_1e21_V_per_m2": 12.8, "asymmetry": 0.0, "Vzz_axis": "along c", "isotope": "191Ir", "quadrupole_coupling_size_MHz": 253, "highest_NQR_line_MHz": 126}, "In1": {"Vzz_1e21_V_per_m2": -3.66, "asymmetry": 0.0, "isotope": "115In", "quadrupole_coupling_size_MHz": 68.4, "highest_NQR_line_MHz": 11.4}, "In2": {"Vzz_1e21_V_per_m2": -2.72, "asymmetry": 0.0, "isotope": "115In", "quadrupole_coupling_size_MHz": 50.9, "highest_NQR_line_MHz": 8.48}, "In3": {"Vzz_1e21_V_per_m2": -3.47, "asymmetry": 0.0, "isotope": "115In", "quadrupole_coupling_size_MHz": 64.7, "highest_NQR_line_MHz": 10.8}}}, "ground_state": {"method": "r²SCAN", "program": "our DFT code", "energy_above_hull_meV_per_atom": 77, "magnetic_order": "none"}, "notes_on_the_results": {"notes": ["By Löwdin's projections in our DFT code, Ir1's d orbitals hold 8.24 electrons, and dxy + dx²−y² − (dxz + dyz)/2 − dz² is −0.09, with z along the axis of Vzz; Ir2's d orbitals hold 8.26 electrons, and dxy + dx²−y² − (dxz + dyz)/2 − dz² is −0.08, with z along the axis of Vzz. These counts move charge from anions to cations, so they compare only between sites with like neighbours, and to about 0.03 electron. A positive imbalance makes Vzz more positive, but uneven p orbitals, which aren't counted, often outweigh it.", "The gradient at Ir1 and Ir2 is less sure than the known error says.", "The gradient at Ni is less sure than the known error says. In our repeats of gradients over 0.3 × 10²¹ V/m² that passed our other checks, our DFT code's and VASP's sizes differed by over a quarter at 17 of 48 sites of Ni, against 4% of the sites of most other elements.", "At Ni, In1, In2 and In3, a coarser mesh of k-points may change the gradient by up to a quarter, or by 0.04 × 10²¹ V/m² where it is small."]}, "run_times": {"this_property": ["Our DFT code, r²SCAN single point with electric field gradients (10 atoms, 2,352 k-points): 58 s on 4 vCPUs (Intel Xeon).", "Our DFT code, r²SCAN single point with electric field gradients on a coarser k-mesh as a check (10 atoms, 1,156 k-points): 41 s on 4 vCPUs (Intel Xeon).", "Our DFT code, r²SCAN single point (10 atoms, 512 k-points): 33 s on 4 vCPUs (AMD EPYC).", "Together these used 8.8 vCPU-minutes."]}}